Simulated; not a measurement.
{"fragment": "Cl", "formula": "Cl", "covered_by": "O*, 16 in the cell, or 11.8 a nm²", "face": "Mo₃Si(110)", "about": "Part of a network of reactions for the thermal atomic layer deposition of Mo3Si on itself. The slab was cut from the crystal at rev-vdW-DF2's lattice (a = 4.891 Å), and is 6.7 Å thick, with its lowest 44% of atoms held and Si outermost. In rev-vdW-DF2 it had the lowest surface energy of 15 endings of 5 low-index faces that aren't polar, each in its smallest cell, at chemical potentials midway between those of the film's equilibria with its two neighbouring solids. In rev-vdW-DF2's tests of this slab with Cl, CO and an adatom, a finer k-mesh than the energies' moved an energy of adsorption by up to 0.008 eV (0.5%), a wider cell (where the site was the same) by 0.005 eV (0.3%), and more held layers by 0.05 eV (3.1%), where the percentages are of those energies' mean size.", "method": "Plane-wave PAW DFT in our DFT code. rev-vdW-DF2 made the structures and vibrations, from starts that learned potentials proposed, and r²SCAN+rVV10, optB88-vdW and RPBE are single points on those structures. optB88-vdW is close kin to rev-vdW-DF2, so their agreement shows little. RPBE has no dispersion, so it binds large fragments too weakly, to the slab and to each other. A star marks what is adsorbed. Energies are electronic, with no zero-point energy unless they say so. PET-MAD ran with D3 dispersion. The slab is Mo48Si24, with its lowest 32 atoms held, in a cell of 1.35 nm² by 22.5 Å, with a dipole correction. Its k-mesh is 2×2 shifted for structures and 3×3 shifted for energies, which are extrapolated from a Gaussian smearing of 0.2 eV. Each energy had a search for lower electronic states. rev-vdW-DF2's also tested for a magnet, and the other methods have spin only where it found one. In a bond or a structure the slab's atoms are marked (s) and the layer's (l), and z is from the slab's highest atom under the layer alone. Atoms count as bonded within 1.22 times the sum of their covalent radii plus 0.1 Å, and hollows of different stacking aren't told apart. Wavenumbers are with the slab held still, so by the reduced mass the stretch of a bond to one of its atoms is too low, by up to about half where that atom is much the lighter. The layer is held still too, so the stretch of a heavy atom's bond to one of its light atoms can be several times too low. The layer's copies are spectators, and whatever the equation names is added to them. Every structure has that same count, which stay whole on the slab but are arranged anew, and its energy is taken against the layer alone, as its own search arranged it, which needn't be the lowest way. What is added can squeeze the spectators into the rest of a small cell, which can cost more than on a wide face at this coverage. Only a metal atom that is added, bare or in a complex, may bond to spectators, and not if one of its ligands is their like. Any other bond to one counts as another species, and so as another step. Whether such a layer would form, or last at a process's temperature, isn't tested here.", "the_layer_alone_in_rev-vdW-DF2": {"copies_by_their_bonds": {"O to 2 Mo and 1 Si": 14, "O to 2 Si": 2}, "it_rebuilds_the_face": "It moves atoms of the slab by up to about 1.1 Å."}, "known_errors": ["Against 9 binding energies of H, O and small molecules on Ru, Rh and Ir, derived from measurements, the mean absolute error was 0.33 eV (29% of the mean size) in rev-vdW-DF2, 0.49 (43%) in r²SCAN+rVV10, 0.33 (29%) in optB88-vdW and 0.29 (25%) in RPBE. In rev-vdW-DF2, all of them were too strong. RPBE's error is mostly that of NH₃ and two alkanes, which it binds too weakly or not at all. In rev-vdW-DF2, 7 differences between them of over 0.2 eV (0.61 on average) were 25% off, and 100% had the right sign. So rev-vdW-DF2 missed our pass mark (0.2 eV and 25%, with differences under 50% off and 85% right in sign). Trends between faces are barely tested. No measured case had a halogen, a precursor or a large ligand, or was on Mo or a compound.", "That check is of clean faces. Among spectators only two values were checked, water's binding among O on Ru and CO's barrier to burning among O on Rh (with 0.44 of a layer, against the measured 0.5), and the mean absolute error was 0.18 eV (20% of the mean size) in rev-vdW-DF2, 0.33 (37%) in r²SCAN+rVV10, 0.18 (21%) in optB88-vdW and 0.27 (30%) in RPBE. These are too few for a pass.", "A lower arrangement may exist. A fragment that is no step's reactant has seldom had such a start.", "Of 161 random states and tops on covered faces, a search twice as long from another seed found one lower by over 0.1 eV for 29 (18%), by 1.12 eV at most, and only a higher one for 25. It found one for 1 of the 2 that had none.", "In 14 random cases with no spin in the narrower cells, VASP's r²SCAN+rVV10 gave the saddles' heights over their two ends within 0.008 eV of this program's on average (1.0% of their mean size), and 0.04 eV at worst."], "search": "The learned potential PET-MAD relaxed 116 starts, and then 64 changes to the lowest. Another learned potential relaxed the lowest again. DFT relaxed 5 of the proposed structures.", "reaction": "Cl(g) → Cl*", "its_energy_eV": {"covered": {"rev-vdW-DF2": -3.43, "r²SCAN+rVV10": -3.54, "optB88-vdW": -3.56, "RPBE": -3.04, "range": "0.52 eV, 15% of their mean size (0.13 eV without RPBE)", "signs": "agree"}, "clean": {"rev-vdW-DF2": -3.34, "r²SCAN+rVV10": -3.35, "optB88-vdW": -3.31, "RPBE": -2.87}}, "rise_from_the_clean_face_eV": {"rev-vdW-DF2": -0.08, "r²SCAN+rVV10": -0.19, "optB88-vdW": -0.25, "RPBE": -0.17, "range": "0.17 eV, 99% of their mean size (0.17 eV without RPBE)", "signs": "agree"}, "in_rev-vdW-DF2": {"bonded": "Cl to 1 Si", "bonded_on_the_clean_face": "Cl to 1 Mo and 1 Si", "bonds_to_the_slab_Å": {"Cl1–Si(s)": [2.03]}, "bader_charge_e": -0.73, "work_function_eV": {"the_layer_alone": 5.89, "with_it": 5.87}, "to_the_nearest_spectators_Å": ["Cl1–O(l) 2.98", "Cl1–O(l) 2.98", "Cl1–O(l) 3.00"], "structure_Å": "Cl1 0.00 0.00 2.72; Si(s) 0.77 -0.16 0.85; O(l) -0.17 0.75 -0.16; O(l) 2.37 0.26 0.93; O(l) 0.53 -1.71 0.31"}, "notes_on_the_results": {"doubts": ["Cl*, with the layer, moves an atom of the slab by about 1.52 Å, so it doesn't simply lie on the face as that was cut."]}, "run_times": ["a search for a fragment's layers with the learned potential PET-MAD (104 atoms): 3,660 s on 16 vCPUs (AMD EPYC).", "anneals by molecular dynamics, and relaxations with a learned potential, and not DFT (88 atoms): 90 s on one shared H100.", "relaxations with a learned potential, and not DFT, 2 runs (88 to 89 atoms): 1 to 2 s each on one shared H100.", "rev-vdW-DF2 relaxation of a slab in our DFT code, 10 runs (88 to 89 atoms): 62 to 345 s each on 16 vCPUs (AMD EPYC, Intel Xeon).", "rev-vdW-DF2 single point on a slab in our DFT code, with a search for lower electronic states, 3 runs (88 to 89 atoms): 33 to 503 s each on 16 vCPUs (AMD EPYC).", "a search for a fragment's poses with the learned potential PET-MAD (73 atoms): 57 s on 16 vCPUs (AMD EPYC).", "a search for a fragment's poses among spectators with the learned potential PET-MAD (89 atoms): 540 s on 16 vCPUs (AMD EPYC).", "r²SCAN+rVV10 single point on a slab in our DFT code, with a search for lower electronic states, 2 runs (88 to 89 atoms): 201 to 220 s each on 16 vCPUs (AMD EPYC).", "optB88-vdW single point on a slab in our DFT code, with a search for lower electronic states, 2 runs (88 to 89 atoms): 63 to 157 s each on 16 vCPUs (AMD EPYC, Intel Xeon).", "RPBE single point on a slab in our DFT code, with a search for lower electronic states, 2 runs (88 to 89 atoms): 64 to 91 s each on 16 vCPUs (AMD EPYC, Intel Xeon).", "rev-vdW-DF2 force constants of an adsorbate by finite differences in our DFT code (89 atoms): 102 s on 16 vCPUs (AMD EPYC)."]}